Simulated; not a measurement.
{"formula": "Mg6TiO8", "space_group": "Fm-3m", "property": "infrared spectrum", "method": {"name": "r²SCAN, from the harmonic vibrations at Γ and the Born charges", "program": "dft", "known_error": "In our tests of r²SCAN on 200 measured infrared and Raman lines of 41 crystals, half of the frequencies were within 1.6% and nine in ten within 7%, soft ones worst, but no intensity was compared with a measurement."}, "notes": ["By symmetry, the optical modes are A1g + Eg + 2T2g, seen in Raman spectra alone; 6T1u, seen in infrared spectra alone; and A2u + Eu + T1g + 3T2u, seen in neither.", "Only a few kinds of bond are examined in naming a mode's motion, so it may also stretch others.", "The lines are at their harmonic, transverse frequencies. Stability away from Γ wasn't calculated. Intensities are areas, averaged over directions and for a mole of the formula as it's written. A relative one has the largest as 100, and is null where symmetry forbids the line. Only the main shares of the kinetic energy are given.", "The remaining notes are on the crystal's structure and ground state.", "In a wide-gap oxide of Ti, V, Nb, Ta, Mo or W, the gap in r²SCAN is typically 0 to 15% below the measured edge of absorption, by our tests."], "structure": {"cell": {"a": 8.427}, "sites": [["Mg", "24d", 0, 0.25, 0.25], ["Ti", "4a", 0, 0, 0], ["O", "8c", 0.25, 0.25, 0.25], ["O", "24e", 0.2319, 0, 0]], "relaxed_in": "r²SCAN", "starting_structure": "a calculated one, made by putting other elements into a structure from the Materials Project or the Crystallography Open Database and relaxing it with the learned potential PET-OMat"}, "values": {"infrared_active_lines": 6, "strongest_line_cm-1": 393, "its_intensity_km_per_mol": 5142, "total_intensity_km_per_mol": 10531, "highest_polar_longitudinal_frequency_cm-1": 736, "lines": [{"frequency_cm-1": 196, "symmetry": "T2u", "relative_intensity": null, "raman_active": false, "kinetic_energy": "Mg 96%"}, {"frequency_cm-1": 211, "symmetry": "T1u", "relative_intensity": 9, "raman_active": false, "kinetic_energy": "Ti 51%, Mg 45%"}, {"frequency_cm-1": 281, "symmetry": "Eu", "relative_intensity": null, "raman_active": false, "kinetic_energy": "Mg 100%"}, {"frequency_cm-1": 308, "symmetry": "T2u", "relative_intensity": null, "raman_active": false, "kinetic_energy": "Mg 85%"}, {"frequency_cm-1": 336, "symmetry": "T1g", "relative_intensity": null, "raman_active": false, "kinetic_energy": "O 100%"}, {"frequency_cm-1": 353, "symmetry": "T1u", "relative_intensity": 70, "raman_active": false, "kinetic_energy": "Mg 69%, O 30%"}, {"frequency_cm-1": 376, "symmetry": "T2g", "relative_intensity": null, "raman_active": true, "kinetic_energy": "O 100%"}, {"frequency_cm-1": 393, "symmetry": "T1u", "relative_intensity": 100, "raman_active": false, "kinetic_energy": "Mg 62%, O 38%"}, {"frequency_cm-1": 416, "symmetry": "T2u", "relative_intensity": null, "raman_active": false, "kinetic_energy": "O 81%, Mg 19%"}, {"frequency_cm-1": 440, "symmetry": "T1u", "relative_intensity": 4, "raman_active": false, "kinetic_energy": "O 65%, Mg 33%"}, {"frequency_cm-1": 480, "symmetry": "Eg", "relative_intensity": null, "raman_active": true, "kinetic_energy": "O 100%", "motion": "stretches Ti–O"}, {"frequency_cm-1": 536, "symmetry": "T1u", "relative_intensity": 0, "raman_active": false, "kinetic_energy": "O 79%"}, {"frequency_cm-1": 551, "symmetry": "A2u", "relative_intensity": null, "raman_active": false, "kinetic_energy": "Mg 100%"}, {"frequency_cm-1": 572, "symmetry": "T2g", "relative_intensity": null, "raman_active": true, "kinetic_energy": "O 100%"}, {"frequency_cm-1": 595, "symmetry": "T1u", "relative_intensity": 22, "raman_active": false, "kinetic_energy": "O 44%, Mg 31%, Ti 25%", "motion": "stretches Ti–O"}, {"frequency_cm-1": 671, "symmetry": "A1g", "relative_intensity": null, "raman_active": true, "kinetic_energy": "O 100%", "motion": "stretches Ti–O"}]}, "ground_state": {"method": "r²SCAN", "program": "dft", "energy_above_hull_meV_per_atom": 32, "magnetic_order": "none"}, "notes_on_the_results": {"notes": ["The Born charges, as means over directions and each element's atoms, are 1.99 for Mg, 4.41 for Ti and −2.04 for O. A line's dipole needn't follow from the mean Born charges, since their principal values run from 1.27 to 2.69 for Mg and from −2.61 to −1.82 for O. A flat surface's strongest phonon polariton, at which the permittivity is −1, lies at 685 cm⁻¹."]}, "run_times": {"this_property": ["r²SCAN DFPT Γ-point phonons, permittivity and Born charges with their ground state (15 atoms, 4×4×4 k-mesh, further k-points of its own for the field's response): 20 s on 16 vCPUs (AMD EPYC)."]}}